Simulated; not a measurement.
{"formula": "La3CuSnS7", "space_group": "P6_3", "property": "Pockels effect", "method": {"name": "r²SCAN perturbation theory for χ⁽²⁾, the Raman tensors, the Born charges and the vibrations at Γ, in a clamped cell at 0 K and at low optical frequency", "program": "The DFT code, with our own scripts for combining those by Veithen, Gonze and Ghosez's formula", "known_error": "In our tests on ten bulk crystals with gaps over 1.5 eV in r²SCAN, a main entry was typically 16% from the measured one and 0.6 to 1.3 times it, but three or four times off against films of AlN and GaN, and other entries were rougher."}, "notes": ["r is in Voigt's notation, with x along a and z along c. Symmetry gives the entries that aren't listed, and all change sign in the inverted crystal.", "Each largest value is over all polarisations of the light and directions of the field. The field's sense, which isn't given, is the one that makes r positive, and its parts' signs follow that.", "A field E changes the refractive index n by −n³rE/2.", "Copper's filled 3d levels lie too high in r²SCAN, which often makes the gap far too narrow, so the electrons' response may be several times too large.", "Where a cation has a lone pair, as Pb, Bi and Sn can, r²SCAN can greatly overstate the polar distortion, as it did in PbTiO₃ and Sn₂P₂S₆.", "The values leave out spin–orbit coupling.", "The remaining notes are on the crystal's structure and ground state.", "r²SCAN puts Cu's and Ag's filled d levels too high, so such a compound's gap is typically 0.6 to 1.1 eV too narrow, and can close."], "structure": {"cell": {"a": 10.334, "c": 6.137}, "sites": [["La", "6c", 0.1352, 0.3569, 0], ["Cu", "2a", 0, 0, 0.0492], ["Sn", "2b", "1/3", "2/3", 0.4246], ["S", "2b", "1/3", "2/3", 0.8091], ["S", "6c", 0.0917, 0.5743, 0.2602], ["S", "6c", 0.0962, 0.2489, 0.5345]], "relaxed_in": "r²SCAN", "starting_structure": "a calculated one from the Materials Project"}, "values": {"largest_r_pm_per_V": 1.24, "largest_n3r_pm_per_V": 21.0, "largest_n3r_over_the_permittivity_along_the_field_pm_per_V": 1.09, "of_the_largest_r": {"light_polarised": "along c", "field": "along c", "electrons_part_pm_per_V": -0.27, "ions_part_pm_per_V": 1.51, "clamped_permittivity_along_the_field": 19.3, "vibrations_that_give_most": [{"frequency_cm-1": 46, "part_pm_per_V": 0.75, "kinetic_energy": "76% on La and 16% on S"}, {"frequency_cm-1": 151, "part_pm_per_V": 0.71, "kinetic_energy": "59% on S, 27% on La and 14% on Cu"}, {"frequency_cm-1": 213, "part_pm_per_V": -0.62, "kinetic_energy": "87% on S"}]}, "r_pm_per_V": {"r33": 1.24, "r13": -0.52, "r51": 0.41, "r41": -0.19}, "electrons_parts_pm_per_V": {"r33": -0.27, "r13": 0.54, "r51": 0.56, "r41": 0.0}, "ions_parts_pm_per_V": {"r33": 1.51, "r13": -1.06, "r51": -0.15, "r41": -0.19}, "refractive_indices_for_light_polarised": {"across c": 2.622, "along c": 2.57}}, "ground_state": {"method": "r²SCAN", "program": "dft", "energy_above_hull_meV_per_atom": 0, "magnetic_order": "none"}, "notes_on_the_results": {"notes": ["The electrons' response keeps r²SCAN's own gap, which is about 2.2 eV on its k-mesh, though a mesh can miss the band edges. The cell is clamped, as above its acoustic resonances, so the part that a piezoelectric strain adds is left out.", "The product n³r is largest for about the same light and field as r.", "The ratio of n³r to the clamped permittivity along the field is largest for about the same light and field as r."]}, "run_times": {"this_property": ["r²SCAN DFPT Raman tensors and χ⁽²⁾ with their ground state (24 atoms, 36 k-points, further k-points of its own for the field's response): 5.6 min on 16 vCPUs (AMD EPYC).", "r²SCAN DFPT Γ-point phonons, permittivity and Born charges with their ground state (24 atoms, 45 k-points, further k-points of its own for the field's response): 3.3 min on 16 vCPUs (AMD EPYC).", "Together these used 2.4 vCPU-hours."]}}